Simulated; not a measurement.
{"formula": "Mn2IrSi", "space_group": "I-4m2", "property": "plasma frequency and Fermi velocity", "method": {"name": "r²SCAN", "program": "The DFT code and BoltzTraP2 26.3.1", "known_error": "In our tests on 28 metals, its plasma frequencies missed the measured ones by 13% in the median and were mostly too high, most of all in the magnets Fe and FeSn, at 1.7 and 2.6 times the measured."}, "notes": ["BoltzTraP2 interpolated the bands from 608 irreducible k-points. The sums over the Fermi surface are at 300 K, without spin–orbit coupling, averaged over magnetic domains. The plasma frequency is Drude's, unscreened. All electrons are taken to have one mean free path λ, which isn't calculated. Correlations that make electrons heavier are left out.", "These are the figures of the magnetic order that is given, and can change much with that order.", "The remaining notes are on the crystal's structure and ground state.", "r²SCAN can give a metal moments that are too large, or that the real one lacks, and can choose the wrong order.", "r²SCAN's large moments on Mn made several metals' volumes over 5% too large in our tests."], "caution": "The crystal's structure or ground state is in some doubt; see the notes after the results.", "structure": {"cell": {"a": 3.867, "c": 7.065}, "sites": [["Mn", "2a", 0, 0, 0], ["Mn", "2c", 0, 0.5, 0.25], ["Ir", "2b", 0, 0, 0.5], ["Si", "2d", 0, 0.5, 0.75]], "relaxed_in": "r²SCAN", "starting_structure": "a calculated one from the Alexandria database"}, "values": {"plasma_frequency_eV": 2.21, "rms_fermi_velocity_1e5_m_per_s": 2.31, "resistivity_times_mean_free_path_1e-16_ohm_m2": 25.0, "lowest_plasma_frequency_eV": 2.09, "highest_plasma_frequency_eV": 2.27, "resistivity_times_mean_free_path_along_best_axis_1e-16_ohm_m2": 22.9, "resistivity_times_mean_free_path_along_worst_axis_1e-16_ohm_m2": 30.2}, "ground_state": {"method": "r²SCAN", "program": "dft", "energy_above_hull_meV_per_atom": 100, "magnetic_order": "antiferromagnetic", "kind_of_order_is_decided_in_this_method": false}, "notes_on_the_results": {"notes": ["The plasma frequency is 2.27 eV in the ab plane and 2.09 along c, with a root mean square of 2.21. On their own k-mesh, these sums have 0.46 states per eV and atom at the Fermi level.", "The resistivity times λ is 22.9 × 10⁻¹⁶ Ω m² in the ab plane and 30.2 along c, with a harmonic mean of 25.0.", "The remaining notes are on the crystal's structure and ground state.", "The magnetic order is undecided, since the lowest states are too close to rank with confidence.", "In its magnetic order, a distortion strains the crystal by up to 1.9% and shifts atoms by up to 0.05 Å, which is averaged out in the structure that is given."]}, "run_times": {"this_property": ["r²SCAN single point with band energies, 3 runs (8 atoms, 882 k-points, spin-polarised): from 19 s (bands at 320 k-points) to 27 s (bands at 202 k-points) on 16 vCPUs, summing to 67 s.", "BoltzTraP2, band interpolation and Boltzmann transport, 2 runs (8 atoms, 10 bands): 4 s (202 irreducible k-points) and 4 s (608 irreducible k-points) on 4 vCPUs (Intel Xeon).", "Together these used 18 vCPU-minutes."]}}